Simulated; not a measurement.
{"formula": "Sr2WO5", "space_group": "Pnma", "property": "shifts of the vibrations at Γ with pressure", "method": {"name": "harmonic modes at Γ, from force constants by perturbation theory in r²SCAN, in cells with 2% less and more volume, with the shape and atoms relaxed", "program": "The DFT code, with our own scripts for the modes and their slopes", "known_error": "In our tests on 14 insulators without moments, half of 62 measured slopes, all under 10 cm⁻¹ per GPa, were met within 0.4, and nine in ten within 1.1."}, "notes": ["A Grüneisen parameter is −d ln ν/d ln V, and a slope is that times the frequency over the bulk modulus, both at zero pressure and 0 K.", "A line whose frequency is imaginary or zero is given no shift.", "In our tests, two codes' Grüneisen parameters differed by up to 0.15 for lines above 170 cm⁻¹, and mostly by up to 0.4 for those from 90 to 150, and none under 90 was compared. For a line near 90 cm⁻¹ that pressure softens fast, they were −5.9 and −4.4.", "Polar modes are taken at their transverse frequencies.", "A negative frequency is an imaginary one.", "Wavevectors q are in the reciprocal axes of the conventional cell.", "The values leave out spin–orbit coupling.", "The remaining notes are on the crystal's structure and ground state.", "A real form can lie above another if it is made at high pressure or temperature. DFT can also misrank two forms, as r²SCAN puts rutile above anatase, and hcp Co above bcc.", "In a wide-gap oxide of Ti, V, Nb, Ta, Mo or W, the gap in r²SCAN is typically 0 to 15% below the measured edge of absorption, by our tests."], "caution": "Some of these results are doubtful; see the notes after them.", "structure": {"cell": {"a": 7.21, "b": 5.548, "c": 10.946}, "sites": [["Sr", "4c", 0.021, 0.25, 0.2166], ["Sr", "4c", 0.3173, 0.25, 0.9149], ["W", "4c", 0.3124, 0.25, 0.5644], ["O", "4a", 0, 0, 0], ["O", "4c", 0.227, 0.25, 0.3955], ["O", "4c", 0.4594, 0.25, 0.7042], ["O", "8d", 0.1605, 0.002, 0.61]], "relaxed_in": "r²SCAN", "starting_structure": "a calculated one from the Materials Project"}, "values": {"highest_mode_slope_cm-1_per_GPa": null, "highest_mode_gruneisen_parameter": null, "least_gruneisen_parameter_of_modes_from_50_cm-1": null, "modes": [{"frequency_cm-1": -74, "symmetry": "Au", "allowed_in": "neither Raman nor infrared", "gruneisen_parameter": null, "slope_cm-1_per_GPa": null, "kinetic_energy_and_motion": "O 97%"}, {"frequency_cm-1": -44, "symmetry": "B2u", "allowed_in": "infrared", "gruneisen_parameter": null, "slope_cm-1_per_GPa": null, "kinetic_energy_and_motion": "O 96%"}, {"frequency_cm-1": 51, "symmetry": "B1u", "allowed_in": "infrared", "gruneisen_parameter": null, "slope_cm-1_per_GPa": null, "kinetic_energy_and_motion": "Sr 87%"}, {"frequency_cm-1": 64, "symmetry": "B2g", "allowed_in": "Raman", "gruneisen_parameter": null, "slope_cm-1_per_GPa": null, "kinetic_energy_and_motion": "Sr 85%"}, {"frequency_cm-1": 64, "symmetry": "B3u", "allowed_in": "infrared", "gruneisen_parameter": null, "slope_cm-1_per_GPa": null, "kinetic_energy_and_motion": "Sr 73%, O 20%"}, {"frequency_cm-1": 66, "symmetry": "Ag", "allowed_in": "Raman", "gruneisen_parameter": null, "slope_cm-1_per_GPa": null, "kinetic_energy_and_motion": "Sr 83%"}, {"frequency_cm-1": 67, "symmetry": "B2u", "allowed_in": "infrared", "gruneisen_parameter": null, "slope_cm-1_per_GPa": null, "kinetic_energy_and_motion": "O 77%, Sr 23%"}, {"frequency_cm-1": 69, "symmetry": "Au", "allowed_in": "neither Raman nor infrared", "gruneisen_parameter": null, "slope_cm-1_per_GPa": null, "kinetic_energy_and_motion": "W 53%, Sr 40%"}, {"frequency_cm-1": 72, "symmetry": "B2u", "allowed_in": "infrared", "gruneisen_parameter": null, "slope_cm-1_per_GPa": null, "kinetic_energy_and_motion": "O 79%, Sr 18%"}, {"frequency_cm-1": 73, "symmetry": "B1u", "allowed_in": "infrared", "gruneisen_parameter": null, "slope_cm-1_per_GPa": null, "kinetic_energy_and_motion": "W 57%, O 39%"}, {"frequency_cm-1": 77, "symmetry": "B3g", "allowed_in": "Raman", "gruneisen_parameter": null, "slope_cm-1_per_GPa": null, "kinetic_energy_and_motion": "Sr 66%, W 22%"}, {"frequency_cm-1": 78, "symmetry": "Au", "allowed_in": "neither Raman nor infrared", "gruneisen_parameter": null, "slope_cm-1_per_GPa": null, "kinetic_energy_and_motion": "O 85%"}, {"frequency_cm-1": 80, "symmetry": "Ag", "allowed_in": "Raman", "gruneisen_parameter": null, "slope_cm-1_per_GPa": null, "kinetic_energy_and_motion": "Sr 94%"}, {"frequency_cm-1": 81, "symmetry": "B3u", "allowed_in": "infrared", "gruneisen_parameter": null, "slope_cm-1_per_GPa": null, "kinetic_energy_and_motion": "Sr 85%"}, {"frequency_cm-1": 86, "symmetry": "B2g", "allowed_in": "Raman", "gruneisen_parameter": null, "slope_cm-1_per_GPa": null, "kinetic_energy_and_motion": "Sr 38%, O 35%, W 26%"}, {"frequency_cm-1": 91, "symmetry": "B1g", "allowed_in": "Raman", "gruneisen_parameter": null, "slope_cm-1_per_GPa": null, "kinetic_energy_and_motion": "Sr 96%"}, {"frequency_cm-1": 94, "symmetry": "B1g", "allowed_in": "Raman", "gruneisen_parameter": null, "slope_cm-1_per_GPa": null, "kinetic_energy_and_motion": "Sr 49%, W 38%"}, {"frequency_cm-1": 96, "symmetry": "Au", "allowed_in": "neither Raman nor infrared", "gruneisen_parameter": null, "slope_cm-1_per_GPa": null, "kinetic_energy_and_motion": "Sr 92%"}, {"frequency_cm-1": 104, "symmetry": "B3g", "allowed_in": "Raman", "gruneisen_parameter": null, "slope_cm-1_per_GPa": null, "kinetic_energy_and_motion": "Sr 59%, O 34%"}, {"frequency_cm-1": 116, "symmetry": "B3u", "allowed_in": "infrared", "gruneisen_parameter": null, "slope_cm-1_per_GPa": null, "kinetic_energy_and_motion": "Sr 51%, O 27%, W 22%"}, {"frequency_cm-1": 119, "symmetry": "Ag", "allowed_in": "Raman", "gruneisen_parameter": null, "slope_cm-1_per_GPa": null, "kinetic_energy_and_motion": "Sr 47%, W 36%, O 18%"}, {"frequency_cm-1": 125, "symmetry": "B1u", "allowed_in": "infrared", "gruneisen_parameter": null, "slope_cm-1_per_GPa": null, "kinetic_energy_and_motion": "Sr 89%"}, {"frequency_cm-1": 130, "symmetry": "B3g", "allowed_in": "Raman", "gruneisen_parameter": null, "slope_cm-1_per_GPa": null, "kinetic_energy_and_motion": "Sr 57%, O 42%"}, {"frequency_cm-1": 131, "symmetry": "B3u", "allowed_in": "infrared", "gruneisen_parameter": null, "slope_cm-1_per_GPa": null, "kinetic_energy_and_motion": "W 65%, O 18%, Sr 17%"}, {"frequency_cm-1": 133, "symmetry": "Ag", "allowed_in": "Raman", "gruneisen_parameter": null, "slope_cm-1_per_GPa": null, "kinetic_energy_and_motion": "Sr 70%, W 25%"}, {"frequency_cm-1": 133, "symmetry": "B1g", "allowed_in": "Raman", "gruneisen_parameter": null, "slope_cm-1_per_GPa": null, "kinetic_energy_and_motion": "O 79%, Sr 19%"}, {"frequency_cm-1": 134, "symmetry": "B2g", "allowed_in": "Raman", "gruneisen_parameter": null, "slope_cm-1_per_GPa": null, "kinetic_energy_and_motion": "Sr 74%, W 20%"}, {"frequency_cm-1": 142, "symmetry": "B2u", "allowed_in": "infrared", "gruneisen_parameter": null, "slope_cm-1_per_GPa": null, "kinetic_energy_and_motion": "Sr 51%, W 29%, O 20%"}, {"frequency_cm-1": 144, "symmetry": "B3u", "allowed_in": "infrared", "gruneisen_parameter": null, "slope_cm-1_per_GPa": null, "kinetic_energy_and_motion": "Sr 84%"}, {"frequency_cm-1": 146, "symmetry": "Ag", "allowed_in": "Raman", "gruneisen_parameter": null, "slope_cm-1_per_GPa": null, "kinetic_energy_and_motion": "Sr 54%, O 24%, W 22%"}, {"frequency_cm-1": 153, "symmetry": "B2g", "allowed_in": "Raman", "gruneisen_parameter": null, "slope_cm-1_per_GPa": null, "kinetic_energy_and_motion": "W 49%, Sr 40%"}, {"frequency_cm-1": 154, "symmetry": "B2u", "allowed_in": "infrared", "gruneisen_parameter": null, "slope_cm-1_per_GPa": null, "kinetic_energy_and_motion": "Sr 61%, O 21%, W 18%"}, {"frequency_cm-1": 154, "symmetry": "B1u", "allowed_in": "infrared", "gruneisen_parameter": null, "slope_cm-1_per_GPa": null, "kinetic_energy_and_motion": "Sr 58%, W 23%, O 18%"}, {"frequency_cm-1": 155, "symmetry": "Au", "allowed_in": "neither Raman nor infrared", "gruneisen_parameter": null, "slope_cm-1_per_GPa": null, "kinetic_energy_and_motion": "Sr 48%, W 28%, O 24%"}, {"frequency_cm-1": 163, "symmetry": "B1g", "allowed_in": "Raman", "gruneisen_parameter": null, "slope_cm-1_per_GPa": null, "kinetic_energy_and_motion": "O 47%, Sr 26%, W 26%"}, {"frequency_cm-1": 167, "symmetry": "B3g", "allowed_in": "Raman", "gruneisen_parameter": null, "slope_cm-1_per_GPa": null, "kinetic_energy_and_motion": "O 57%, W 37%"}, {"frequency_cm-1": 168, "symmetry": "B1u", "allowed_in": "infrared", "gruneisen_parameter": null, "slope_cm-1_per_GPa": null, "kinetic_energy_and_motion": "O 68%, Sr 22%"}, {"frequency_cm-1": 168, "symmetry": "Au", "allowed_in": "neither Raman nor infrared", "gruneisen_parameter": null, "slope_cm-1_per_GPa": null, "kinetic_energy_and_motion": "O 93%"}, {"frequency_cm-1": 173, "symmetry": "B2g", "allowed_in": "Raman", "gruneisen_parameter": null, "slope_cm-1_per_GPa": null, "kinetic_energy_and_motion": "Sr 84%"}, {"frequency_cm-1": 181, "symmetry": "B3u", "allowed_in": "infrared", "gruneisen_parameter": null, "slope_cm-1_per_GPa": null, "kinetic_energy_and_motion": "O 61%, Sr 32%"}, {"frequency_cm-1": 189, "symmetry": "B1u", "allowed_in": "infrared", "gruneisen_parameter": null, "slope_cm-1_per_GPa": null, "kinetic_energy_and_motion": "Sr 80%, O 15%"}, {"frequency_cm-1": 194, "symmetry": "Au", "allowed_in": "neither Raman nor infrared", "gruneisen_parameter": null, "slope_cm-1_per_GPa": null, "kinetic_energy_and_motion": "O 99%"}, {"frequency_cm-1": 204, "symmetry": "B2u", "allowed_in": "infrared", "gruneisen_parameter": null, "slope_cm-1_per_GPa": null, "kinetic_energy_and_motion": "O 97%"}, {"frequency_cm-1": 206, "symmetry": "Ag", "allowed_in": "Raman", "gruneisen_parameter": null, "slope_cm-1_per_GPa": null, "kinetic_energy_and_motion": "W 47%, Sr 43%"}, {"frequency_cm-1": 215, "symmetry": "B2g", "allowed_in": "Raman", "gruneisen_parameter": null, "slope_cm-1_per_GPa": null, "kinetic_energy_and_motion": "Sr 61%, W 27%"}, {"frequency_cm-1": 240, "symmetry": "B3g", "allowed_in": "Raman", "gruneisen_parameter": null, "slope_cm-1_per_GPa": null, "kinetic_energy_and_motion": "O 85%"}, {"frequency_cm-1": 248, "symmetry": "B1g", "allowed_in": "Raman", "gruneisen_parameter": null, "slope_cm-1_per_GPa": null, "kinetic_energy_and_motion": "O 94%"}, {"frequency_cm-1": 276, "symmetry": "Au", "allowed_in": "neither Raman nor infrared", "gruneisen_parameter": null, "slope_cm-1_per_GPa": null, "kinetic_energy_and_motion": "O 96%"}, {"frequency_cm-1": 277, "symmetry": "B2g", "allowed_in": "Raman", "gruneisen_parameter": null, "slope_cm-1_per_GPa": null, "kinetic_energy_and_motion": "O 61%, W 29%"}, {"frequency_cm-1": 283, "symmetry": "Ag", "allowed_in": "Raman", "gruneisen_parameter": null, "slope_cm-1_per_GPa": null, "kinetic_energy_and_motion": "O 68%, W 26%"}, {"frequency_cm-1": 286, "symmetry": "B1u", "allowed_in": "infrared", "gruneisen_parameter": null, "slope_cm-1_per_GPa": null, "kinetic_energy_and_motion": "O 85%"}, {"frequency_cm-1": 287, "symmetry": "B2u", "allowed_in": "infrared", "gruneisen_parameter": null, "slope_cm-1_per_GPa": null, "kinetic_energy_and_motion": "O 99%"}, {"frequency_cm-1": 288, "symmetry": "B3u", "allowed_in": "infrared", "gruneisen_parameter": null, "slope_cm-1_per_GPa": null, "kinetic_energy_and_motion": "O 84%"}, {"frequency_cm-1": 319, "symmetry": "B3u", "allowed_in": "infrared", "gruneisen_parameter": null, "slope_cm-1_per_GPa": null, "kinetic_energy_and_motion": "O 78%"}, {"frequency_cm-1": 328, "symmetry": "Ag", "allowed_in": "Raman", "gruneisen_parameter": null, "slope_cm-1_per_GPa": null, "kinetic_energy_and_motion": "O 96%"}, {"frequency_cm-1": 328, "symmetry": "B1g", "allowed_in": "Raman", "gruneisen_parameter": null, "slope_cm-1_per_GPa": null, "kinetic_energy_and_motion": "O 71%, W 22%"}, {"frequency_cm-1": 332, "symmetry": "B1u", "allowed_in": "infrared", "gruneisen_parameter": null, "slope_cm-1_per_GPa": null, "kinetic_energy_and_motion": "O 82%"}, {"frequency_cm-1": 336, "symmetry": "B3g", "allowed_in": "Raman", "gruneisen_parameter": null, "slope_cm-1_per_GPa": null, "kinetic_energy_and_motion": "O 79%, W 19%"}, {"frequency_cm-1": 351, "symmetry": "B2g", "allowed_in": "Raman", "gruneisen_parameter": null, "slope_cm-1_per_GPa": null, "kinetic_energy_and_motion": "O 98%"}, {"frequency_cm-1": 355, "symmetry": "B1u", "allowed_in": "infrared", "gruneisen_parameter": null, "slope_cm-1_per_GPa": null, "kinetic_energy_and_motion": "O 77%, W 20%"}, {"frequency_cm-1": 359, "symmetry": "B3g", "allowed_in": "Raman", "gruneisen_parameter": null, "slope_cm-1_per_GPa": null, "kinetic_energy_and_motion": "O 99%"}, {"frequency_cm-1": 367, "symmetry": "B1g", "allowed_in": "Raman", "gruneisen_parameter": null, "slope_cm-1_per_GPa": null, "kinetic_energy_and_motion": "O 100%"}, {"frequency_cm-1": 391, "symmetry": "B3u", "allowed_in": "infrared", "gruneisen_parameter": null, "slope_cm-1_per_GPa": null, "kinetic_energy_and_motion": "O 94%"}, {"frequency_cm-1": 409, "symmetry": "Ag", "allowed_in": "Raman", "gruneisen_parameter": null, "slope_cm-1_per_GPa": null, "kinetic_energy_and_motion": "O 92%"}, {"frequency_cm-1": 429, "symmetry": "B2g", "allowed_in": "Raman", "gruneisen_parameter": null, "slope_cm-1_per_GPa": null, "kinetic_energy_and_motion": "O 90%"}, {"frequency_cm-1": 433, "symmetry": "Ag", "allowed_in": "Raman", "gruneisen_parameter": null, "slope_cm-1_per_GPa": null, "kinetic_energy_and_motion": "O 95%"}, {"frequency_cm-1": 435, "symmetry": "Au", "allowed_in": "neither Raman nor infrared", "gruneisen_parameter": null, "slope_cm-1_per_GPa": null, "kinetic_energy_and_motion": "O 100%"}, {"frequency_cm-1": 442, "symmetry": "B2u", "allowed_in": "infrared", "gruneisen_parameter": null, "slope_cm-1_per_GPa": null, "kinetic_energy_and_motion": "O 100%"}, {"frequency_cm-1": 448, "symmetry": "B2g", "allowed_in": "Raman", "gruneisen_parameter": null, "slope_cm-1_per_GPa": null, "kinetic_energy_and_motion": "O 96%"}, {"frequency_cm-1": 452, "symmetry": "B3u", "allowed_in": "infrared", "gruneisen_parameter": null, "slope_cm-1_per_GPa": null, "kinetic_energy_and_motion": "O 100%"}, {"frequency_cm-1": 461, "symmetry": "B1u", "allowed_in": "infrared", "gruneisen_parameter": null, "slope_cm-1_per_GPa": null, "kinetic_energy_and_motion": "O 97%"}, {"frequency_cm-1": 471, "symmetry": "B1u", "allowed_in": "infrared", "gruneisen_parameter": null, "slope_cm-1_per_GPa": null, "kinetic_energy_and_motion": "O 98%"}, {"frequency_cm-1": 477, "symmetry": "B3u", "allowed_in": "infrared", "gruneisen_parameter": null, "slope_cm-1_per_GPa": null, "kinetic_energy_and_motion": "O 97%"}, {"frequency_cm-1": 556, "symmetry": "B1u", "allowed_in": "infrared", "gruneisen_parameter": null, "slope_cm-1_per_GPa": null, "kinetic_energy_and_motion": "O 99%; stretches W–O"}, {"frequency_cm-1": 556, "symmetry": "B2u", "allowed_in": "infrared", "gruneisen_parameter": null, "slope_cm-1_per_GPa": null, "kinetic_energy_and_motion": "O 100%; stretches W–O"}, {"frequency_cm-1": 559, "symmetry": "Au", "allowed_in": "neither Raman nor infrared", "gruneisen_parameter": null, "slope_cm-1_per_GPa": null, "kinetic_energy_and_motion": "O 100%; stretches W–O"}, {"frequency_cm-1": 569, "symmetry": "B3u", "allowed_in": "infrared", "gruneisen_parameter": null, "slope_cm-1_per_GPa": null, "kinetic_energy_and_motion": "O 99%; stretches W–O"}, {"frequency_cm-1": 575, "symmetry": "Ag", "allowed_in": "Raman", "gruneisen_parameter": null, "slope_cm-1_per_GPa": null, "kinetic_energy_and_motion": "O 95%; stretches W–O"}, {"frequency_cm-1": 576, "symmetry": "B2g", "allowed_in": "Raman", "gruneisen_parameter": null, "slope_cm-1_per_GPa": null, "kinetic_energy_and_motion": "O 95%; stretches W–O"}, {"frequency_cm-1": 620, "symmetry": "B1u", "allowed_in": "infrared", "gruneisen_parameter": null, "slope_cm-1_per_GPa": null, "kinetic_energy_and_motion": "O 97%; stretches W–O"}, {"frequency_cm-1": 690, "symmetry": "Ag", "allowed_in": "Raman", "gruneisen_parameter": null, "slope_cm-1_per_GPa": null, "kinetic_energy_and_motion": "O 94%; stretches W–O"}, {"frequency_cm-1": 694, "symmetry": "B3u", "allowed_in": "infrared", "gruneisen_parameter": null, "slope_cm-1_per_GPa": null, "kinetic_energy_and_motion": "O 94%; stretches W–O"}, {"frequency_cm-1": 699, "symmetry": "B2u", "allowed_in": "infrared", "gruneisen_parameter": null, "slope_cm-1_per_GPa": null, "kinetic_energy_and_motion": "O 93%; stretches W–O"}, {"frequency_cm-1": 701, "symmetry": "Au", "allowed_in": "neither Raman nor infrared", "gruneisen_parameter": null, "slope_cm-1_per_GPa": null, "kinetic_energy_and_motion": "O 94%; stretches W–O"}, {"frequency_cm-1": 708, "symmetry": "B1g", "allowed_in": "Raman", "gruneisen_parameter": null, "slope_cm-1_per_GPa": null, "kinetic_energy_and_motion": "O 92%; stretches W–O"}, {"frequency_cm-1": 709, "symmetry": "B3g", "allowed_in": "Raman", "gruneisen_parameter": null, "slope_cm-1_per_GPa": null, "kinetic_energy_and_motion": "O 92%; stretches W–O"}, {"frequency_cm-1": 728, "symmetry": "B3u", "allowed_in": "infrared", "gruneisen_parameter": null, "slope_cm-1_per_GPa": null, "kinetic_energy_and_motion": "O 92%; stretches W–O"}, {"frequency_cm-1": 734, "symmetry": "B1u", "allowed_in": "infrared", "gruneisen_parameter": null, "slope_cm-1_per_GPa": null, "kinetic_energy_and_motion": "O 94%; stretches W–O"}, {"frequency_cm-1": 752, "symmetry": "B2g", "allowed_in": "Raman", "gruneisen_parameter": null, "slope_cm-1_per_GPa": null, "kinetic_energy_and_motion": "O 94%; stretches W–O"}, {"frequency_cm-1": 845, "symmetry": "Ag", "allowed_in": "Raman", "gruneisen_parameter": null, "slope_cm-1_per_GPa": null, "kinetic_energy_and_motion": "O 98%; stretches W–O"}, {"frequency_cm-1": 850, "symmetry": "B2g", "allowed_in": "Raman", "gruneisen_parameter": null, "slope_cm-1_per_GPa": null, "kinetic_energy_and_motion": "O 97%; stretches W–O"}, {"frequency_cm-1": 868, "symmetry": "B1u", "allowed_in": "infrared", "gruneisen_parameter": null, "slope_cm-1_per_GPa": null, "kinetic_energy_and_motion": "O 100%; stretches W–O"}, {"frequency_cm-1": 871, "symmetry": "B3u", "allowed_in": "infrared", "gruneisen_parameter": null, "slope_cm-1_per_GPa": null, "kinetic_energy_and_motion": "O 99%; stretches W–O"}], "bulk_modulus_GPa": 102, "percent_change_of_axes_for_1_percent_of_volume": {"a": 0.47, "b": 0.28, "c": 0.25}}, "ground_state": {"method": "r²SCAN", "program": "dft", "energy_above_hull_meV_per_atom": 13, "magnetic_order": "none"}, "notes_on_the_results": {"notes": ["An imaginary frequency means that in r²SCAN the crystal would distort along that vibration. Moving the atoms along the vibration at 74i cm⁻¹ would lower the space group to P2_12_12_1.", "No shift counts as a value, since the structure is unstable as calculated.", "Its harmonic spectrum, by frozen waves, has a mode of 89i cm⁻¹ at q = (1/2, 0, 1/2), so the crystal may distort at 0 K, and all of this is for the undistorted structure.", "The remaining notes are on the crystal's structure and ground state.", "The crystal lies 13 meV per atom above another structure of this formula, one from our own calculations in space group C2/m."]}, "run_times": {"this_property": ["r²SCAN relaxation in a fixed cell, 8 runs (32 atoms, 96 k-points): from 20 s (2 steps) to 47 s (6 steps) on 16 vCPUs (AMD EPYC), summing to 4.2 min.", "r²SCAN DFPT Γ-point phonons with their ground state, 3 runs (32 atoms, 24 k-points): 89 to 98 s each on 16 vCPUs (AMD EPYC), summing to 4.7 min.", "Together these used 2.4 vCPU-hours."]}}